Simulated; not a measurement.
{"formula": "W10Si3B3", "space_group": "Fmm2", "property": "relaxed structure and formation energy", "method": {"name": "r²SCAN", "program": "our DFT code", "known_error": "On alloys and other crystals with few anions or none in our tests, it missed measured formation enthalpies by 0.05 eV per atom and volumes by 1.5% on average. Its competing phases and elements may have used any of our builds. Put on one zero, their energies agreed within 0.13 meV per atom in nine of ten, but about one magnetic run in fifty ended in another state."}, "notes": ["A learned potential took the relaxation's first steps, and DFT finished it. No distortion of lower symmetry was looked for, except any that an order of spins or orbitals brings, so the crystal may be unstable against one.", "The values with spin–orbit coupling rest on a further run, with no atom moved. All the others leave it out. In our tests on six compounds, our DFT code and VASP differed by 0.01 eV per atom on average in the coupling's effect on the formation energy.", "The hull is built from a list of measured and predicted phases of these elements, in the same method. Most of those were relaxed by a learned potential and then loosely by DFT, which in a few left the potential's cell as it was.", "In our tests the cohesive energies of 22 transition metals missed by 0.4 eV per atom on average, and a compound carries its elements' errors in proportion.", "The states at the Fermi level are averaged over about 0.1 eV.", "A label such as W1 counts that element's sites, in the structure's order.", "The formation energy is relative to bcc W, diamond Si and α-rhombohedral B.", "Our list of phases has no other structure of this formula, so none was compared.", "The relaxed crystal is itself among the listed phases, one from the Materials Project."], "structure": {"cell": {"a": 8.618, "b": 11.075, "c": 8.774}, "sites": [["W", "8c", 0, 0.1411, 0], ["W", "8c", 0, 0.1449, 0.3076], ["W", "8d", 0.243, 0, 0.9073], ["W", "16e", 0.1713, 0.1424, 0.6659], ["Si", "4a", 0, 0, 0.5312], ["Si", "8b", 0.25, 0.25, 0.4142], ["B", "4a", 0, 0, 0.7907], ["B", "8d", 0.1239, 0, 0.1578]], "relaxed_in": "r²SCAN", "before_relaxation": {"source": "a calculated one from the Alexandria database", "space_group": "Fmm2", "cell": {"a": 8.675, "b": 11.154, "c": 8.834}, "sites": [["W", "8c", 0, 0.1414, 0], ["W", "8c", 0, 0.1458, 0.3066], ["W", "8d", 0.2429, 0, 0.9071], ["W", "16e", 0.1708, 0.1427, 0.666], ["Si", "4a", 0, 0, 0.5296], ["Si", "8b", 0.25, 0.25, 0.4144], ["B", "4a", 0, 0, 0.7916], ["B", "8d", 0.1248, 0, 0.1576]]}}, "values": {"formation_energy_eV_per_atom": -0.185, "energy_above_hull_meV_per_atom": 64, "cohesive_energy_eV_per_atom": 7.2, "band_gap_eV": 0.0, "states_at_fermi_level_per_eV_per_atom": 0.51, "unenhanced_sommerfeld_coefficient_mJ_per_K2_per_mol_of_atoms": 1.21, "density_g_per_cm3": 15.51, "volume_Å3_per_atom": 13.09, "magnetic_order": "none", "formation_energy_with_spin_orbit_eV_per_atom": -0.165, "band_gap_with_spin_orbit_eV": 0.0, "states_at_fermi_level_with_spin_orbit_per_eV_per_atom": 0.52, "dimensions_of_bonding": 3, "is_polar": true, "nearest_neighbours_Å": {"B–B": 2.14, "Si–B": 2.28, "W–B": 2.33, "W–Si": 2.46}, "neighbours": {"W1": "3 B (2 at 2.35 and 1 at 2.41 Å), 2 Si at 2.58 Å and 11 W at 2.70 to 3.28 Å", "W2": "2 B at 2.33 Å, 3 Si (1 at 2.53 and 2 at 2.62 Å) and 9 W at 2.70 to 3.21 Å", "W3": "3 B (1 at 2.33, 1 at 2.43 and 1 at 2.47 Å), 3 Si (1 at 2.47 and 2 at 2.77 Å) and 8 W at 2.71 to 2.87 Å", "W4": "2 B at 2.37 and 2.42 Å, 3 Si (1 at 2.46, 1 at 2.57 and 1 at 2.60 Å) and 10 W at 2.71 to 3.28 Å", "Si1": "1 B at 2.28 Å and 8 W (4 at 2.46, 2 at 2.47 and 2 at 2.53 Å)", "Si2": "10 W at 2.57 to 2.77 Å", "B1": "1 Si at 2.28 Å and 8 W (2 at 2.33, 2 at 2.41 and 4 at 2.42 Å)", "B2": "1 B at 2.14 Å and 8 W at 2.33 to 2.47 Å"}, "shortest_distances_of_other_pairs_Å": {"Si–Si": 3.66}, "lowest_mixture_of_other_formulas": [{"formula": "W5SiB2", "space_group": "I4/mcm", "share_of_atoms": 0.75, "formation_energy_eV_per_atom": -0.272, "structure_is_by_analogy": true}, {"formula": "W2Si", "space_group": "Fddd", "share_of_atoms": 0.206, "formation_energy_eV_per_atom": -0.158, "structure_is_from": "OQMD"}, {"formula": "W3Si4", "space_group": "I4/mmm", "share_of_atoms": 0.044, "formation_energy_eV_per_atom": -0.27, "structure_is_from": "Alexandria"}], "energy_above_that_mixture_meV_per_atom": 64}, "notes_on_the_results": {"notes": ["No lower state came from starting with parallel spins."]}, "run_times": {"relaxation_and_ground_state": ["The learned potential PET-MAD, first guess at the structure, which DFT may not use (16 atoms): 17 s on 4 vCPUs (AMD EPYC).", "Our DFT code, r²SCAN single point, 4 runs (16 atoms): from 18 s (144 k-points, light settings) to 37 s (144 k-points, spin-polarised, light settings) on 4 vCPUs (Intel Xeon), summing to 1.9 min.", "Our DFT code, r²SCAN single point (16 atoms, 432 k-points): 11 s on 16 vCPUs (AMD EPYC).", "Our DFT code, r²SCAN relaxation (16 atoms, 6×6×6 k-mesh, 6 steps): 16 s on 16 vCPUs (AMD EPYC).", "Our DFT code, r²SCAN single point with band energies (16 atoms, 245 k-points, bands at 193 k-points): 18 s on 16 vCPUs (AMD EPYC).", "Our DFT code, r²SCAN single point with density of states (16 atoms, 5×5×5 k-mesh, 10×10×10 k-mesh for the density of states): 13 s on 16 vCPUs (AMD EPYC).", "Our DFT code, r²SCAN+SOC single point with density of states (16 atoms, 5×5×5 k-mesh, 10×10×10 k-mesh for the density of states): 44 s on 16 vCPUs (AMD EPYC).", "Together these used 36 vCPU-minutes."]}}